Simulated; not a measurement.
{"formula": "Cs5S2F", "space_group": "C2/c", "property": "band gap", "method": {"name": "HSE06, without phonons or spin–orbit coupling, but for the values that name the coupling", "program": "dft", "known_error": "In our tests on 150 semiconductors to which it gave 1 to 4 eV, HSE06 missed the measured gap by 0.3 eV on average, and was up to about 1 eV too narrow in ionic ones."}, "structure": {"cell": {"a": 17.999, "b": 8.202, "c": 7.936, "beta": 92.74}, "sites": [["Cs", "4e", 0, 0.0276, 0.25], ["Cs", "8f", 0.091, 0.3529, 0.9631], ["Cs", "8f", 0.2284, 0.0447, 0.2937], ["S", "8f", 0.106, 0.2457, 0.5364], ["F", "4c", 0.25, 0.25, 0]], "relaxed_in": "r²SCAN+rVV10", "starting_structure": "a calculated one from the Alexandria database"}, "values": {"band_gap_eV": 3.27, "gap_type": "direct", "valence_top_at": "Γ", "conduction_bottom_at": "Γ", "least_direct_gap_eV": 3.27, "band_gap_with_spin_orbit_eV": 3.27}, "ground_state": {"method": "r²SCAN+rVV10", "program": "dft", "energy_above_hull_meV_per_atom": 11, "band_gap_eV": 2.74, "magnetic_order": "none"}, "notes_on_the_results": {"notes": ["Spin–orbit coupling doesn't change the gap in r²SCAN on this structure, and so is taken not to change HSE06's."]}, "run_times": {"this_property": ["HSE06 single point with band energies (16 atoms, 18 k-points, bands at 4 k-points): 15 s on 32 vCPUs (Intel Xeon).", "r²SCAN single point (16 atoms, 18 k-points): 12 s on 4 vCPUs (Intel Xeon).", "r²SCAN single point (16 atoms, 70 k-points): 11 s on 16 vCPUs (Intel Xeon).", "r²SCAN single point with band energies (16 atoms, 18 k-points, bands at 58 k-points): 12 s on 16 vCPUs (Intel Xeon).", "r²SCAN single point with band energies (16 atoms, 18 k-points, bands at 5 k-points): 18 s on 4 vCPUs (Intel Xeon).", "r²SCAN+SOC single point with band energies (16 atoms, 18 k-points, with a search for the band edges over many further k-points): 15 s on 16 vCPUs (Intel Xeon).", "Together these used 20 vCPU-minutes.", "Of these, the runs added for a study of the band edges with spin–orbit coupling (methods run: r²SCAN, r²SCAN+SOC) used 12 vCPU-minutes.", "A calculation may also rest on runs that weren't added for it."]}}